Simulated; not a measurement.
{"formula": "Cs4AsBr", "space_group": "C2/c", "property": "electric field gradients and quadrupole couplings", "method": {"name": "r²SCAN+rVV10", "program": "dft", "known_error": "In our tests on 74 crystals, 83 quadrupole couplings of various elements lay typically 10% from the measured ones, and within 25% four times in five, though small ones can be far off."}, "notes": ["The gradients are for atoms at rest. Vzz is the tensor's principal value of largest size. A coupling is the size of eQVzz/h, for the isotope's tabulated quadrupole moment Q (Stone, IAEA, INDC(NDS)-0833, 2021). A site's number counts its element's sites in the structure's order."], "caution": "Some of these results are doubtful; see the notes after them.", "values": {"sites": {"Cs1": {"Vzz_1e21_V_per_m2": 9.81, "asymmetry": 0.77, "isotope": "133Cs", "quadrupole_coupling_size_MHz": 0.813, "highest_NQR_line_MHz": 0.163}, "Cs2": {"Vzz_1e21_V_per_m2": 9.5, "asymmetry": 0.98, "isotope": "133Cs", "quadrupole_coupling_size_MHz": 0.788, "highest_NQR_line_MHz": 0.151}, "As": {"Vzz_1e21_V_per_m2": 9.03, "asymmetry": 0.23, "isotope": "75As", "quadrupole_coupling_size_MHz": 67.9, "highest_NQR_line_MHz": 34.3}, "Br": {"Vzz_1e21_V_per_m2": -4.0, "asymmetry": 0.27, "Vzz_axis": "along c", "isotope": "79Br", "quadrupole_coupling_size_MHz": 29.9, "highest_NQR_line_MHz": 15.1}}}, "structure": {"cell": {"a": 11.108, "b": 15.768, "c": 8.133, "beta": 122.46}, "sites": [["Cs", "8f", 0.1289, 0.178, 0.0738], ["Cs", "8f", 0.1877, 0.4442, 0.2571], ["As", "4e", 0, 0.6358, 0.25], ["Br", "4e", 0, 0.0084, 0.25]], "relaxed_in": "r²SCAN+rVV10", "starting_structure": "a calculated one from the Alexandria database"}, "ground_state": {"method": "r²SCAN+rVV10", "program": "dft", "energy_above_hull_meV_per_atom": 43, "magnetic_order": "none"}, "notes_on_the_results": {"notes": ["By Löwdin's projections, Br's p orbital along the axis of Vzz holds 1.82 electrons, and the two across it 1.79 each on average. These counts move charge from anions to cations, so they compare only between sites with like neighbours, and to about 0.03 electron. In our tests an imbalance of under 0.2 electron followed the gradient poorly.", "Where the asymmetry is near 1, Vzz's sign and axis say little.", "The remaining notes are on the crystal's structure and ground state.", "In r²SCAN+rVV10, a gap as narrow as this crystal's is often half the real one, or less."]}, "run_times": {"this_property": ["r²SCAN+rVV10 single point with electric field gradients (12 atoms, 60 k-points): 25 s on 16 vCPUs (Intel Xeon).", "r²SCAN+rVV10 single point (12 atoms, 60 k-points): 23 s on 16 vCPUs (Intel Xeon).", "Together these used 13 vCPU-minutes."]}}